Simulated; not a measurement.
{"formula": "Na3PrHo2Se6", "space_group": "C2/m", "property": "refractive index and optical absorption", "method": {"name": "r²SCAN+rVV10 by independent particles, moved to HSE06's gap, without excitons, local fields, phonons or spin–orbit coupling", "program": "our DFT code", "known_error": "We have no test with 4f electrons held in the core, and in our tests on 54 other crystals with direct gaps over 1.2 eV, it missed the refractive index measured below the gap by 3% on average."}, "notes": ["The 4f electrons of Pr and Ho are held in the core, so every transition from or to them is missing, and the real crystal can absorb light below these onsets.", "The onsets share the error of HSE06's gap. In our tests on six semiconductors with 4f electrons in the core, HSE06's gap was narrower than the measured one, mostly an edge of absorption, by 0.35 eV on average and by up to 0.6.", "Coordinates of k are in the reciprocal axes of the conventional cell.", "The remaining notes are on the crystal's structure and ground state.", "Pr and Ho are calculated as trivalent, with their 4f electrons held in the core, so those moments and levels are left out. Their PAW files are pslibrary's, regenerated with an added f projector that was set by agreement with VASP.", "The gap in r²SCAN+rVV10 is usually too narrow, but the 4f levels that are left out, above all Pr's and Tb's, can really lie inside a wide gap, and make the real one narrower still."], "structure": {"cell": {"a": 7.189, "b": 12.456, "c": 7.279, "beta": 109.27}, "sites": [["Na", "2a", 0, 0, 0], ["Na", "4g", 0, 0.3355, 0], ["Pr", "2d", 0, 0.5, 0.5], ["Ho", "4h", 0, 0.167, 0.5], ["Se", "4i", 0.2336, 0, 0.7353], ["Se", "8j", 0.2509, 0.3276, 0.7347]], "relaxed_in": "r²SCAN+rVV10", "starting_structure": "a calculated one from the Alexandria database"}, "values": {"refractive_index_at_long_wavelengths": 2.38, "electronic_permittivity": 5.64, "refractive_index_at_589_nm": 2.54, "refractive_index_at_589_nm_by_polarisation": {"perpendicular to the ab plane": 2.41, "along a": 2.6, "along b": 2.6}, "birefringence_at_long_wavelengths": 0.136, "birefringence_at_589_nm": 0.185, "abbe_number": 11, "onset_of_direct_absorption_at_1_per_μm_eV": 3.44, "onset_above_band_gap_eV": 0.85, "onset_of_direct_absorption_at_10_per_μm_eV": 3.55, "direct_absorption_at_589_nm_per_μm": 0, "efficiency_of_an_ideal_solar_cell_0.5_μm_thick_by_direct_absorption_percent": 1.4}, "ground_state": {"method": "r²SCAN+rVV10", "program": "our DFT code", "energy_above_hull_meV_per_atom": 6, "magnetic_order_without_4f_moments": "none"}, "notes_on_the_results": {"notes": ["Every transition is moved up by 0.49 eV, which makes the least direct gap 3.05 eV, as in HSE06. The band gap in HSE06 is 2.59 eV, and without phonons nothing is absorbed between the two.", "The transition across r²SCAN+rVV10's least direct gap, at the zone-boundary point k = (0.5, 0.5, −0.5), is weak: its Kane energy 2|p|²/m is 0.03 eV, as a mean over polarisations. The first transition at that point whose mean Kane energy is 1 eV or more lies 0.43 eV higher.", "Direct absorption that is under 1 per μm, but can still matter in a thick piece, begins at the least direct gap of 3.05 eV.", "The polarisations' onsets lie close together: their spread, from where one reaches 1 per μm to where all do, is 0.06 eV.", "Up to 10 eV, the mean ε₂, smoothed by 0.1 eV, has peaks of 11 at 4.0 eV and 9.9 at 6.6 eV.", "Sunlight (AM1.5G) offers 5.2 mA/cm² above the band gap of 2.59 eV, of which a film 500 nm thick on a mirror, with no reflection at its front, absorbs 0.7 by direct transitions. With only the radiative loss of a perfect absorber with that gap, a film's efficiency would be 1.4%. With so indirect a gap a real film also absorbs with a phonon's help, as silicon does, and could be far more efficient."]}, "run_times": {"this_property": ["Our DFT code, HSE06 single point with band energies (12 atoms, 36 k-points, bands at 3 k-points): 1.9 min on 16 vCPUs (Intel Xeon).", "Our DFT code, r²SCAN+rVV10 single point with independent-particle optics (12 atoms, 4×4×4 k-mesh, 149 bands, k·p interpolation between the k-points): 49 s on 4 vCPUs (AMD EPYC).", "Our DFT code, r²SCAN+rVV10 single point with independent-particle optics (12 atoms, 4×4×4 k-mesh, 1 k-point for the optics, 40 empty bands): 22 s on 4 vCPUs (AMD EPYC).", "Together these used 36 vCPU-minutes."]}}